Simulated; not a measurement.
{"film": "amorphous Ga₂O₃", "atoms_in_a_cell": {"Ga": 72, "O": 108}, "method": "Plane-wave PAW calculations in our DFT code, on periodic amorphous cells of about 72 metal atoms, which a learned potential quenched and r²SCAN relaxed. The other methods are single points there, and the nuclei are at rest. DD-PBE0 has 1/ε∞ of exact exchange, and HISS is a double range-separated hybrid. DD-RSH-CAM has Thomas and Fermi's range here, counting the d shells, which isn't fitted to ε(q) as the published method's is. In the gaps that share is 0.307 and that range 1.3 Å⁻¹, while for ε∞ DD-PBE0's share is 1.11 over r²SCAN's ε∞ of the cell. The structures are from the one k-point (¼, ¼, ¼), and the levels and masses from a 2×2×2 mesh that includes Γ. Permittivities are by perturbation theory, with the field on a shifted 2×2×2 mesh. The middle of the smooth cutoff is at 540 eV, or 510 in the hybrids and 570 in TASK, and the ageing's trials were at 330.", "film's_making": "The film is modelled by 8 cubic, periodic and stoichiometric cells of 180 atoms, with no surface and no hydrogen of their own. A learned potential cooled each from a melt, at 10 K/ps from 1,900 to 700 K, at no pressure. r²SCAN relaxed the cells to zero pressure, though a cube keeps a shear stress of about 1 GPa, and aged them: it put a vacancy (neutral, and +2) or a proton at each O, or a hydride beside each metal atom, relaxed, undid that and relaxed again, and kept any form that was over 0.04 eV lower with no O–O or metal–metal bond. A wider search can still find lower ones. A sputtered or ALD film isn't made so, and its structure may differ.", "definitions": "The gap is from the highest filled level to the lowest empty one. The former is a localised tail state, so it isn't a Tauc gap. An edge's zero is the electrostatic potential within 0.5 Å of the O nuclei, less the free atom's, as a mean. It depends on the PAW datasets, so only changes between films in one method mean anything. Those aren't band offsets, since the zero moves with O's neighbours, as a core level does. The mass is the mean of three at the conduction band's minimum, with no carriers. The ions' part is harmonic and at fixed strain, and one soft mode can raise it greatly, so a film's is its cells' median. A metal atom is bonded to each O within 2.65 Å for In, 2.4 for Ga and 2.5 for Zn. The number of atoms that a state is spread over is the inverse of the sum of their shares' squares. Bragg strength is the mean of the three largest |⟨exp(ik·r)⟩|², and crystal-like atoms are counted by Steinhardt's q₆, each for the more ordered of the cations and the anions. A cell that passed 0.35 or 25% was dropped.", "known_errors": "In one cell of InGaZnO₄, Γ alone gave gaps within 0.05 eV (1.1%) of this mesh's in r²SCAN, TASK, HSE06, PBE0, DD-RSH-CAM and G₀W₀, and finer meshes raised r²SCAN's ε∞ by 0.4%. G₀W₀'s gap there, at Γ, was 21% wider from HSE06 than from r²SCAN. Before any ageing, eight cells of InGaZnO₄ that were three times as large had mean gaps at Γ 11 ± 4% narrower in r²SCAN and 7 ± 2% in HSE06 than eight of this size (with standard errors). So the gap isn't converged in size, probably since a larger cell holds a deeper tail state. In r²SCAN those cells were 1.3 ± 0.8% denser, and their mean bonds 0.1 to 0.2% longer. For ten cells drawn at random across the films, r²SCAN in VASP (at 600 eV, with its own PAW datasets) gave gaps at Γ 1.2 to 2.7% narrower than our DFT code's, and pressures of 0.8 to 1.1 GPa, which our DFT code's stiffnesses turn into 0.8 to 1.2% more volume. With harder datasets, at 750 eV and Γ alone, one of them had −0.6 GPa.", "lab_check": "Against measured films, r²SCAN's densities of InGaZnO₄, In₂O₃ and Ga₂O₃ were 2.3% off and the peaks of six bond lengths 0.9% (root mean squares), within our bars of 5 and 2%. Ten measured gaps, of eight compositions from In:Ga:Zn 1:0:1 to Ga₂O₃, were compared with the nearest of ours. On average HSE06's were 21% too narrow, which misses our bar of 15%, r²SCAN's 56%, TASK's 25% and those of G₀W₀ on r²SCAN 6%, while HISS's were 8% too wide, DD-PBE0's 9% and DD-RSH-CAM's 34%. A measured gap is an extrapolated onset, which leaves out the tail states that set these. HSE06's changes with composition were off by 18% of the measured changes (0.14 eV), within our bar of 50%. With no bar set, for InGaZnO₄ and Ga₂O₃ the root of DD-PBE0's ε∞ was 3 to 5% under the refractive index at 620 to 980 nm, and that ε∞ with the ions' part was 1 and 10% over the static permittivity. The masses and edges weren't checked.", "cell": 4, "structure_in_r²SCAN": {"cube's_side_Å": 12.8193, "positions_Å": ["Ga 8.807 11.751 7.246", "Ga 9.037 2.815 12.036", "Ga 8.314 9.380 0.120", "Ga 5.831 0.261 5.706", "Ga 6.583 3.334 6.279", "Ga 1.056 3.012 3.076", "Ga 10.933 9.544 3.725", "Ga 9.491 6.000 11.560", "Ga 1.919 6.796 6.364", "Ga 5.092 2.551 3.590", "Ga 4.074 5.146 3.617", "Ga 3.553 5.197 11.184", "Ga 8.147 12.364 12.152", "Ga 3.173 0.007 4.063", "Ga 5.387 9.318 3.099", "Ga 4.483 2.468 11.133", "Ga 6.510 1.755 0.644", "Ga 9.102 11.994 2.167", "Ga 12.032 11.057 8.835", "Ga 0.819 1.196 5.324", "Ga 10.873 6.824 8.939", "Ga 1.538 10.546 6.985", "Ga 2.354 9.744 4.058", "Ga 7.205 9.263 7.426", "Ga 9.699 1.254 4.758", "Ga 11.264 8.557 11.569", "Ga 3.120 10.369 9.506", "Ga 10.899 3.573 9.742", "Ga 4.268 7.395 9.042", "Ga 6.662 3.988 9.318", "Ga 10.375 9.171 6.564", "Ga 7.313 4.028 2.284", "Ga 0.814 10.225 11.770", "Ga 11.515 3.900 0.340", "Ga 2.559 3.540 5.781", "Ga 1.629 1.189 0.739", "Ga 1.978 7.697 12.688", "Ga 1.131 3.203 10.954", "Ga 6.777 4.734 12.305", "Ga 3.659 4.198 8.270", "Ga 3.166 0.766 7.542", "Ga 7.382 7.103 2.049", "Ga 11.519 6.833 1.346", "Ga 11.606 3.163 6.499", "Ga 6.886 10.321 10.084", "Ga 4.781 6.466 0.931", "Ga 11.194 1.112 1.596", "Ga 1.447 6.629 3.510", "Ga 0.240 9.146 1.776", "Ga 8.680 5.242 4.658", "Ga 0.922 8.201 9.345", "Ga 5.257 11.338 7.951", "Ga 5.137 12.158 11.906", "Ga 7.310 7.138 10.086", "Ga 3.173 10.986 1.062", "Ga 6.325 6.079 7.032", "Ga 10.835 11.162 12.194", "Ga 5.029 8.907 11.881", "Ga 10.801 3.957 3.338", "Ga 5.579 12.392 2.561", "Ga 7.870 11.049 4.481", "Ga 8.097 8.150 4.848", "Ga 4.245 8.695 6.182", "Ga 10.059 0.544 9.821", "Ga 0.525 12.176 3.017", "Ga 2.362 0.221 10.910", "Ga 11.656 6.294 5.840", "Ga 8.833 2.093 7.562", "Ga 1.858 4.671 0.896", "Ga 0.576 5.035 8.359", "Ga 11.722 11.794 5.878", "Ga 0.202 1.237 8.694", "O 0.939 3.084 4.944", "O 10.784 7.006 12.459", "O 7.410 12.179 5.880", "O 2.370 5.037 6.891", "O 5.704 2.044 5.291", "O 0.634 9.806 8.482", "O 5.751 0.075 0.677", "O 8.622 8.176 1.395", "O 3.096 11.251 7.866", "O 3.659 5.735 9.439", "O 5.489 9.858 6.854", "O 4.204 0.640 10.897", "O 1.618 0.994 3.465", "O 5.404 7.813 10.401", "O 1.260 1.435 11.715", "O 8.582 9.961 6.303", "O 5.785 4.383 3.653", "O 11.621 10.009 5.451", "O 11.017 5.105 1.699", "O 7.352 12.224 3.083", "O 12.430 10.565 2.836", "O 6.572 5.574 1.379", "O 1.180 8.469 11.202", "O 5.661 7.828 2.057", "O 12.401 0.040 4.546", "O 10.632 2.297 0.287", "O 2.521 0.591 5.812", "O 12.084 9.683 0.087", "O 7.623 3.883 10.841", "O 2.266 5.891 12.312", "O 10.051 12.600 5.925", "O 1.044 5.034 2.614", "O 2.041 11.234 10.718", "O 12.810 1.816 6.960", "O 8.074 1.281 12.624", "O 6.726 5.825 8.868", "O 9.305 6.665 9.839", "O 4.998 0.247 7.413", "O 7.211 11.095 8.332", "O 7.838 6.654 3.787", "O 10.436 10.556 7.937", "O 0.514 7.336 0.986", "O 8.100 3.826 0.537", "O 1.739 4.040 9.339", "O 8.161 11.145 0.719", "O 1.770 9.807 0.591", "O 2.896 8.580 9.284", "O 1.671 10.890 5.226", "O 10.553 5.400 4.666", "O 6.976 9.445 4.072", "O 0.939 6.841 8.100", "O 9.916 8.260 4.865", "O 8.939 0.435 8.357", "O 3.220 2.643 7.269", "O 8.857 3.988 3.322", "O 12.342 4.805 6.785", "O 4.761 7.244 7.251", "O 4.337 0.992 2.878", "O 4.273 10.572 12.254", "O 5.221 4.518 6.995", "O 5.100 5.585 12.099", "O 7.230 2.868 7.994", "O 10.512 12.235 0.879", "O 5.607 2.952 12.462", "O 6.575 2.328 2.368", "O 2.385 11.353 2.867", "O 9.738 9.610 11.776", "O 4.973 10.630 9.659", "O 3.561 5.464 1.854", "O 11.821 8.088 9.879", "O 9.701 2.243 10.346", "O 4.907 3.384 9.586", "O 8.388 2.092 5.780", "O 0.132 11.880 7.254", "O 12.482 2.608 9.871", "O 7.550 8.764 9.191", "O 12.121 10.840 10.780", "O 10.353 3.093 7.901", "O 3.427 3.458 4.144", "O 9.843 0.800 2.948", "O 4.850 12.035 4.552", "O 6.769 11.966 11.020", "O 9.483 10.742 3.510", "O 2.759 12.626 0.278", "O 0.107 0.351 1.436", "O 11.710 0.083 9.238", "O 3.854 7.939 0.114", "O 1.992 0.790 9.054", "O 9.632 12.163 11.096", "O 7.594 4.919 6.064", "O 2.031 2.846 1.488", "O 7.298 7.629 6.457", "O 3.004 6.334 4.544", "O 4.096 9.070 4.369", "O 11.501 8.199 2.548", "O 1.585 8.434 3.050", "O 0.382 4.075 12.493", "O 11.726 5.219 9.328", "O 12.048 2.815 2.463", "O 10.874 7.401 7.168", "O 6.845 9.353 11.808", "O 10.342 4.362 11.610", "O 2.429 8.593 6.426", "O 4.832 10.722 2.062", "O 2.985 3.464 11.576", "O 7.711 6.443 11.814", "O 10.903 2.703 4.878", "O 0.451 6.817 5.133"], "greatest_shear_stress_from_being_held_cubic_GPa": 2.1}, "network_in_r²SCAN": {"percent_of_atoms_by_their_number_of_bonds": {"Ga": {"4": 44, "5": 49, "6": 7}, "O": {"2": 2, "3": 89, "4": 8, "5": 1}}, "bonds'_quartiles_Å": {"Ga–O": [1.855, 1.892, 1.946]}, "percent_of_linked_polyhedra_that_share": {"a corner": 85, "an edge": 15, "a face": 0}, "radius_of_a_cell's_widest_void_to_the_nuclei_Å": 2.5, "Bragg_strength": 0.15, "percent_of_crystal-like_atoms": 1, "mean_Bader_charges_e": {"Ga": 1.98, "O": -1.32}}, "edge_states_in_HSE06": {"highest_filled": {"atoms_that_it_is_spread_over": 5, "percent_on": {"Ga": 5, "O": 95}}, "lowest_empty": {"atoms_that_it_is_spread_over": 166, "percent_on": {"Ga": 47, "O": 53}}}, "values": {"gap, in eV": {"r²SCAN": 2.45, "TASK": 3.66, "HSE06": 3.62, "HISS": 4.68, "DD-PBE0": 4.93, "DD-RSH-CAM": 5.7, "G₀W₀ on r²SCAN": 4.32}, "valence edge against a reference at the O atoms, in eV": {"r²SCAN": -10.3, "TASK": -10.85, "HSE06": -11.11, "HISS": -12.18, "DD-PBE0": -11.94, "DD-RSH-CAM": -12.69}, "conduction edge against a reference at the O atoms, in eV": {"r²SCAN": -7.85, "TASK": -7.19, "HSE06": -7.48, "HISS": -7.5, "DD-PBE0": -7.02, "DD-RSH-CAM": -6.99}, "electron's effective mass, in m₀": {"r²SCAN": 0.28, "TASK": 0.328, "HSE06": 0.294}, "optical permittivity ε∞": {"r²SCAN": 3.59, "DD-PBE0": 3.29}, "ions' part of the static permittivity": {"r²SCAN": 8.0}, "density, in g/cm³": {"r²SCAN": 5.32}, "mean Ga–O bond, in Å": {"r²SCAN": 1.916}, "mean number of bonds of Ga": {"r²SCAN": 4.62}, "mean number of bonds of O": {"r²SCAN": 3.08}}, "ageing_in_r²SCAN": {"trials": 396, "of_which_lowered_the_cell": 0, "lower_forms_taken": 0, "each_cell's_fall_in_energy_eV": [0.0], "like_trials_afterwards_at_random_sites": 24, "falls_of_over_0.04_eV_in_those": []}, "note_on_the_runs": "A run of the ageing, or of its test, holds dozens to hundreds of relaxations, of which only the longest gives the steps and atoms below. A figure in a warning there is one run's.", "run_times": ["anneals by molecular dynamics, and relaxations with a learned potential, and not DFT, 7 runs (180 atoms): 141 to 1,113 s each on one shared H100.", "r²SCAN relaxation of the atoms and the volume, in our DFT code (180 atoms): 9 s on one H200.", "r²SCAN relaxations that age the cell, in our DFT code, 2 runs (181 atoms): 123 to 1,215 s each on one H200.", "permittivities by perturbation theory, in r²SCAN and then DD-PBE0, in our DFT code (180 atoms): 170 s on one H200.", "single points in r²SCAN, TASK, HSE06, HISS, DD-PBE0, DD-RSH-CAM, with the search for lower states, in our DFT code (180 atoms): 219 s on one H200.", "G₀W₀ on r²SCAN, in our DFT code (180 atoms): 34 s on one H200.", "effective masses by perturbation theory, in r²SCAN, TASK and HSE06, in our DFT code (180 atoms): 28 s on one H200.", "r²SCAN relaxations that test the cell's ageing, in our DFT code (179 atoms): 82 s on one H200."]}